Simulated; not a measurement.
{"material": "amorphous SiO₂/largely crystalline HfO₂ with an oxide layer of 75% Ca and 25% In", "family": "dipole layers between amorphous silica and largely crystalline hafnia", "design": {"dopant": "In", "codopant": "Ca", "share": 75}, "added_cations_1e14_per_cm2": {"Ca": 5.44, "In": 1.81}, "method": "Learned potentials made this structure. NEP89 quenched the two films, and PET-MAD relaxed them, and then, with every mass set to 25 u, melted the middle of the stack at 5000 K, held it at 3200 K for 4.5 ps, cooled it to 1400 K in 9 ps and then to 100 K, and relaxed it. r²SCAN at 500 eV (PAW, Γ point, dipole correction) then relaxed it for up to 12 steps, towards 0.12 eV/Å. Atoms tagged 0 stayed where the potentials put them, and those tagged 2 moved as one body. The undoped stacks' and crystalline oxides' values were calculated beforehand in the DFT code, with the same PAW files. A threshold shift is the vacuum step of a blank, which is the same stack with a layer of HfO₂, less this stack's.", "check_against_measurements": "This method missed its check: for six elements, differences between mean shifts were 0.32 V off, where 0.25 was allowed and predicting no change gives 0.44. That supports a large change's direction, and not its size. The other quantities are unchecked. No measured shift was compared for Ca. No measured shift was compared for In.", "limits": "There is no silicon channel, gate metal or fixed charge, and the layer was put at the interface by hand. The potentials have no explicit long-range electrostatics. PET-MAD's energies favour large dipoles more than r²SCAN's do, so it probably exaggerates differences between layers. The slab's free faces can set its gap. The melt's height is fixed by an assumed volume for each oxide, which the added thickness mostly repeats.", "note": "This is one small glass. Its step scatters from glass to glass by 0.6 to 1.2 V, depending on the layer, so only the mean of many is a prediction. A state's shares are as the DFT code divides it among the atoms, and another division would give other shares.", "zero_of_the_shifts": "The blank only adds HfO₂ to HfO₂, which should shift nothing, yet its vacuum step lies 0.26 ± 0.05 V from that of the stack with no layer, for an unknown cause. So the zero of these shifts is unsure by about that much, and those from the blank were mostly more negative than the measured ones.", "threshold_shift_of_all_cells_V": {"mean": -0.703, "standard_error": 0.071, "cells": 127, "mean_from_the_stack_with_no_layer": -0.442}, "r2SCAN": {"vacuum_step_hafnia_less_silica_eV": -0.335, "slab_gap_eV": 3.833, "highest_filled_state_shares": {"Si": 0.0, "O": 0.93, "Hf": 0.05, "Ca": 0.0, "In": 0.01}, "lowest_empty_state_shares": {"Si": 0.13, "O": 0.64, "Hf": 0.07, "Ca": 0.08, "In": 0.09}, "threshold_shift_V": -1.582, "largest_force_left_eV_per_angstrom": 0.096, "dopants": {"Ca": {"effective_coordination_number": 4.52, "oxygen_bond_angstrom": 2.327, "share_of_its_oxygens_on_Si": 0.3, "share_of_its_oxygens_on_Hf": 0.7}, "In": {"effective_coordination_number": 4.31, "oxygen_bond_angstrom": 2.074, "share_of_its_oxygens_on_Si": 0.12, "share_of_its_oxygens_on_Hf": 0.75}}, "Si_O_Si_bridges": 45, "oxygens_on_one_Si": 6, "O_O_bonds": 0}, "structure_from_the_learned_potentials": {"cell_angstrom": [10.5, 10.5, 29.0], "elements": "Si Si O O Si O Si O O O O O Si O O O Si O O O O Si O O Si O O O O O Si O O O O O O Si O O Si O O O Si O O O O O O Si O Si O O O Si O Si Si O Si Si Si Si Si O Si O Si O O O O Hf O Hf O O Hf O O Hf Hf Hf O Hf Hf O Hf O O O O O O O O Hf Hf O O O Hf Hf O Hf O O O O O Hf O O Hf Hf O O O Hf O O O O O Hf O O O Hf Hf O O O O Hf Hf Hf O O O O Ca O O Ca O O O Ca O Ca In Ca O O Ca O In", "tags": "11101100101010010100111100111001100011101110011100100000011110100000011022212222111112112111122221212221221222112112221111211121112221221121212111111111111111111", "positions_angstrom": [[8.681, 7.279, 14.352], [10.063, 1.293, 11.824], [9.637, 8.17, 9.861], [8.092, 8.083, 7.916], [0.016, 1.993, 8.96], [10.344, 7.566, 14.108], [3.524, 4.917, 7.942], [3.116, 3.634, 6.997], [1.555, 9.316, 9.824], [4.098, 6.416, 5.45], [3.961, 3.227, 11.469], [0.769, 2.7, 6.021], [1.203, 6.746, 13.607], [2.774, 8.664, 6.42], [2.64, 6.227, 7.583], [7.572, 1.38, 9.913], [5.498, 5.743, 6.082], [10.264, 2.314, 10.535], [1.29, 6.825, 5.494], [4.812, 10.078, 6.014], [3.791, 8.443, 10.648], [4.31, 4.681, 10.745], [9.327, 2.881, 14.823], [3.414, 0.578, 10.88], [6.309, 0.128, 6.208], [5.06, 5.32, 7.588], [2.116, 6.144, 14.798], [5.292, 7.972, 12.671], [3.3, 4.693, 9.507], [6.863, 2.955, 7.651], [2.055, 2.389, 6.977], [5.125, 2.009, 9.401], [2.391, 7.817, 12.844], [10.346, 6.828, 7.835], [1.585, 2.335, 8.535], [8.13, 5.674, 8.929], [0.881, 5.467, 12.7], [7.232, 0.807, 11.41], [5.79, 1.401, 11.866], [6.619, 6.899, 6.026], [10.464, 9.584, 9.901], [10.193, 0.353, 8.848], [6.812, 7.149, 10.637], [3.594, 10.123, 8.449], [2.75, 7.057, 6.189], [8.048, 4.908, 11.549], [5.819, 4.782, 10.231], [7.043, 9.692, 11.476], [6.418, 1.572, 5.449], [9.166, 7.465, 5.594], [10.27, 10.231, 11.394], [3.431, 10.082, 6.842], [10.021, 4.987, 6.084], [7.791, 7.989, 6.309], [2.642, 0.963, 6.479], [6.151, 4.342, 5.475], [6.517, 0.387, 7.793], [3.801, 7.545, 12.009], [8.574, 5.621, 14.482], [3.097, 9.743, 9.931], [4.54, 1.782, 10.899], [9.66, 3.036, 8.004], [7.255, 5.565, 10.376], [9.029, 7.041, 8.755], [10.364, 6.546, 6.224], [6.956, 3.012, 6.018], [6.589, 1.735, 8.678], [8.534, 3.008, 5.622], [9.867, 3.431, 6.429], [8.477, 1.373, 12.282], [6.807, 8.142, 11.905], [7.341, 9.453, 5.756], [6.143, 7.407, 23.545], [8.535, 9.156, 21.538], [3.335, 0.406, 23.493], [4.297, 1.93, 15.396], [5.814, 2.157, 21.734], [9.952, 0.403, 22.023], [6.142, 0.407, 23.545], [3.285, 9.158, 21.536], [8.478, 5.983, 19.471], [7.519, 7.729, 19.093], [9.374, 2.65, 17.501], [2.919, 2.125, 19.265], [5.676, 3.974, 18.074], [7.286, 9.156, 23.123], [4.673, 3.598, 14.438], [8.694, 2.011, 19.304], [4.701, 7.407, 22.018], [2.307, 2.363, 15.008], [3.649, 9.214, 19.26], [6.769, 2.478, 18.856], [6.772, 4.386, 16.395], [5.814, 5.656, 21.733], [3.285, 2.158, 21.536], [0.893, 0.404, 23.549], [3.285, 5.66, 21.536], [4.011, 0.26, 14.377], [8.583, 3.908, 23.497], [3.205, 5.492, 19.466], [2.038, 5.654, 23.123], [6.142, 3.908, 23.547], [0.563, 9.155, 21.735], [5.96, 0.905, 16.134], [7.288, 5.656, 23.124], [2.038, 2.154, 23.123], [9.288, 5.447, 17.736], [7.287, 2.156, 23.124], [0.893, 3.905, 23.551], [3.333, 3.907, 23.492], [9.85, 8.944, 17.684], [4.28, 5.45, 17.702], [8.534, 2.158, 21.539], [8.791, 4.318, 16.088], [1.916, 3.87, 19.743], [3.334, 7.407, 23.494], [9.95, 7.404, 22.024], [4.702, 3.908, 22.019], [7.681, 0.179, 18.712], [6.676, 5.304, 19.04], [4.202, 7.332, 19.836], [0.511, 4.235, 18.238], [0.562, 5.655, 21.737], [9.898, 7.377, 19.992], [4.803, 7.195, 15.627], [0.451, 4.298, 16.192], [0.562, 2.155, 21.738], [5.889, 0.695, 18.101], [4.424, 3.825, 19.824], [4.583, 0.549, 19.812], [0.894, 7.404, 23.548], [2.039, 9.153, 23.122], [9.95, 3.904, 22.024], [9.864, 0.478, 19.922], [8.584, 7.407, 23.498], [8.584, 0.405, 23.496], [1.447, 2.394, 17.773], [8.913, 9.124, 19.324], [4.702, 0.408, 22.02], [0.484, 2.233, 15.86], [5.813, 9.158, 21.733], [2.192, 0.194, 19.069], [8.534, 5.659, 21.538], [5.151, 9.319, 17.898], [6.029, 7.185, 17.619], [4.265, 2.252, 17.612], [2.603, 8.496, 17.65], [1.91, 0.102, 13.773], [9.598, 3.914, 19.851], [0.57, 1.793, 12.937], [3.932, 5.891, 11.808], [5.901, 5.492, 14.609], [7.694, 7.9, 15.445], [5.605, 9.269, 15.134], [1.059, 9.884, 17.495], [9.558, 4.118, 12.831], [0.756, 0.24, 15.683], [7.965, 7.714, 12.919], [2.584, 4.087, 13.615], [1.728, 5.885, 18.158], [2.957, 6.764, 16.54]]}, "structure_after_r2SCAN": {"cell_angstrom": [10.5, 10.5, 29.0], "elements": "Si Si O O Si O Si O O O O O Si O O O Si O O O O Si O O Si O O O O O Si O O O O O O Si O O Si O O O Si O O O O O O Si O Si O O O Si O Si Si O Si Si Si Si Si O Si O Si O O O O Hf O Hf O O Hf O O Hf Hf Hf O Hf Hf O Hf O O O O O O O O Hf Hf O O O Hf Hf O Hf O O O O O Hf O O Hf Hf O O O Hf O O O O O Hf O O O Hf Hf O O O O Hf Hf Hf O O O O Ca O O Ca O O O Ca O Ca In Ca O O Ca O In", "tags": "11101100101010010100111100111001100011101110011100100000011110100000011022212222111112112111122221212221221222112112221111211121112221221121212111111111111111111", "positions_angstrom": [[9.067, 7.493, 14.247], [10.14, 1.223, 11.863], [9.683, 8.144, 9.834], [8.092, 8.083, 7.916], [0.024, 1.983, 8.971], [10.63, 7.901, 13.839], [3.524, 4.917, 7.942], [3.116, 3.634, 6.997], [1.59, 9.354, 9.912], [4.098, 6.416, 5.45], [4.045, 3.246, 11.47], [0.769, 2.7, 6.021], [1.514, 7.05, 13.549], [2.774, 8.664, 6.42], [2.64, 6.227, 7.583], [7.631, 1.458, 9.881], [5.498, 5.743, 6.082], [10.335, 2.284, 10.564], [1.29, 6.825, 5.494], [4.812, 10.078, 6.014], [3.942, 8.446, 10.483], [4.381, 4.697, 10.762], [9.969, 3.139, 14.576], [3.499, 0.564, 10.923], [6.309, 0.128, 6.208], [5.06, 5.32, 7.588], [2.396, 6.688, 14.84], [5.448, 8.086, 12.549], [3.365, 4.711, 9.517], [6.863, 2.955, 7.651], [2.055, 2.389, 6.977], [5.132, 1.996, 9.388], [2.64, 8.045, 12.701], [10.346, 6.828, 7.835], [1.585, 2.335, 8.535], [8.13, 5.674, 8.929], [1.268, 5.664, 12.78], [7.338, 0.876, 11.387], [5.887, 1.448, 11.84], [6.619, 6.899, 6.026], [10.481, 9.577, 9.885], [10.238, 0.343, 8.808], [6.956, 7.179, 10.63], [3.594, 10.123, 8.449], [2.75, 7.057, 6.189], [8.17, 4.981, 11.585], [5.907, 4.777, 10.267], [7.184, 9.759, 11.378], [6.418, 1.572, 5.449], [9.166, 7.465, 5.594], [10.129, 10.19, 11.33], [3.431, 10.082, 6.842], [10.021, 4.987, 6.084], [7.791, 7.989, 6.309], [2.642, 0.963, 6.479], [6.151, 4.342, 5.475], [6.517, 0.387, 7.793], [4.005, 7.628, 11.888], [9.105, 5.84, 14.33], [3.143, 9.756, 9.938], [4.603, 1.802, 10.912], [9.66, 3.036, 8.004], [7.326, 5.577, 10.406], [9.029, 7.041, 8.755], [10.364, 6.546, 6.224], [6.956, 3.012, 6.018], [6.589, 1.735, 8.678], [8.534, 3.008, 5.622], [9.867, 3.431, 6.429], [8.552, 1.426, 12.307], [6.96, 8.23, 11.853], [7.341, 9.453, 5.756], [7.002, 7.557, 23.313], [9.395, 9.306, 21.306], [4.195, 0.556, 23.261], [4.867, 2.055, 15.25], [6.674, 2.307, 21.502], [10.812, 0.553, 21.791], [7.002, 0.557, 23.314], [4.145, 9.308, 21.304], [9.316, 6.121, 19.242], [8.311, 7.846, 18.889], [10.094, 2.829, 17.252], [3.718, 2.263, 19.102], [6.445, 4.119, 17.863], [8.146, 9.306, 22.891], [5.125, 3.826, 14.427], [9.468, 2.16, 19.093], [5.56, 7.557, 21.787], [2.85, 2.378, 14.749], [4.482, 9.375, 19.074], [7.549, 2.615, 18.636], [7.499, 4.485, 16.155], [6.674, 5.806, 21.501], [4.144, 2.308, 21.304], [1.753, 0.553, 23.317], [4.144, 5.81, 21.304], [4.574, 0.333, 14.328], [9.443, 4.058, 23.265], [4.012, 5.644, 19.247], [2.898, 5.804, 22.892], [7.002, 4.058, 23.315], [1.423, 9.305, 21.504], [6.635, 1.113, 15.883], [8.147, 5.806, 22.892], [2.898, 2.304, 22.892], [10.141, 5.598, 17.49], [8.147, 2.306, 22.892], [1.752, 4.055, 23.32], [4.193, 4.056, 23.26], [10.672, 9.059, 17.498], [5.05, 5.579, 17.489], [9.394, 2.308, 21.307], [9.488, 4.53, 15.896], [2.731, 4.007, 19.484], [4.194, 7.557, 23.263], [10.81, 7.554, 21.792], [5.561, 4.058, 21.787], [8.49, 0.336, 18.433], [7.525, 5.423, 18.762], [5.033, 7.48, 19.589], [1.331, 4.327, 17.978], [1.422, 5.804, 21.505], [10.71, 7.525, 19.762], [5.402, 7.297, 15.426], [1.301, 4.351, 15.914], [1.422, 2.305, 21.507], [6.687, 0.854, 17.845], [5.246, 3.989, 19.618], [5.441, 0.701, 19.581], [1.754, 7.554, 23.316], [2.899, 9.303, 22.891], [10.81, 4.054, 21.792], [10.672, 0.632, 19.663], [9.444, 7.557, 23.266], [9.444, 0.555, 23.264], [2.144, 2.412, 17.586], [9.678, 9.258, 19.094], [5.562, 0.558, 21.789], [1.029, 2.269, 15.634], [6.673, 9.307, 21.501], [3.003, 0.364, 19.053], [9.394, 5.809, 21.307], [5.939, 9.477, 17.631], [6.811, 7.324, 17.397], [4.981, 2.39, 17.413], [3.326, 8.773, 17.545], [2.478, 0.192, 13.663], [10.429, 4.048, 19.603], [0.769, 1.536, 12.904], [4.079, 5.975, 11.759], [6.505, 5.566, 14.416], [8.237, 8.067, 15.475], [6.178, 9.418, 15.075], [1.777, 10.217, 17.503], [9.982, 4.298, 12.59], [1.361, 0.314, 15.597], [8.059, 7.838, 12.95], [2.902, 4.5, 14.099], [2.503, 6.022, 17.956], [3.617, 7.056, 16.431]]}, "run_times": ["melt and quench of 2 cells with the learned potential PET-MAD, 64 runs (161 atoms): 2,178 to 7,550 s each on 4 vCPUs (AMD EPYC, Intel Xeon).", "r²SCAN relaxation, 127 runs (161 atoms): 115 to 838 s each on 16 vCPUs (AMD EPYC, Intel Xeon).", "HSE06 single point, 4 runs (161 atoms): 594 to 730 s each on 16 vCPUs (AMD EPYC)."]}